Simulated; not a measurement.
{"formula": "Zr3NiPd3As4", "space_group": "Pm", "property": "band gap", "method": {"name": "HSE06, without phonons or spin–orbit coupling", "program": "dft", "known_error": "In our tests HSE06 closed several narrow gaps, of up to 0.3 eV, and an optical one of 0.75 eV. A zero can also be false where the real crystal has a lower symmetry."}, "structure": {"cell": {"a": 6.604, "b": 3.902, "c": 7.593, "beta": 90.37}, "sites": [["Zr", "1a", 0, 0, 0], ["Zr", "1a", 0.4951, 0, 0.8688], ["Zr", "1b", 0.5673, 0.5, 0.4898], ["Ni", "1b", 0.6633, 0.5, 0.1232], ["Pd", "1a", 0.4045, 0, 0.2401], ["Pd", "1a", 0.8814, 0, 0.6126], ["Pd", "1b", 0.1794, 0.5, 0.7362], ["As", "1a", 0.2789, 0, 0.5508], ["As", "1a", 0.7927, 0, 0.2916], ["As", "1b", 0.2811, 0.5, 0.0623], ["As", "1b", 0.78, 0.5, 0.8192]], "relaxed_in": "r²SCAN", "starting_structure": "a calculated one from the Open Quantum Materials Database"}, "values": {"band_gap_eV": 0.0}, "ground_state": {"method": "r²SCAN", "program": "dft", "energy_above_hull_meV_per_atom": 19, "band_gap_eV": 0.0, "magnetic_order": "none"}, "notes_on_the_results": {"notes": ["The valence and conduction bands overlap, by at least 0.58 eV."]}, "run_times": {"this_property": ["HSE06 single point with band energies (11 atoms, 72 k-points, bands at 13 k-points): 83 s on 16 vCPUs (AMD EPYC)."]}}